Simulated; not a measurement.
{"title": "Selective deposition: a molecule's loss from a full layer of MeSO₃H [methanesulfonic acid] on amorphous Al₂O₃ with 7.2 OH per nm², by heat", "notation": "A star marks what is bound to the surface. Where an atom or a bond is called the face's, it may be the layer's.", "scope": "Only a few sorts of loss were searched, and “the by-product” is whatever leaves the layer. The molecule's going back as it came isn't among them. A step that takes a proton of the face's was tried only for a molecule with one nearby. No other isomer of what leaves was searched.", "series": [{"series": "Selective deposition: a molecule's loss from a layer of MeSO₃H [methanesulfonic acid] on each surface, by heat", "what_changes": "the surface"}, {"series": "Selective deposition: a molecule's loss from a layer of each inhibitor on amorphous Al₂O₃ with 7.2 OH per nm², by heat", "what_changes": "the inhibitor"}], "method": {"slab": "The slab was cut from a glass that the learned potential PET-MAD-S 1.6 quenched from the melt, and that r²SCAN+rVV10 relaxed to zero stress. Its lower part is held, and carries three split water molecules. That potential placed the water, and annealed the slab, and r²SCAN+rVV10 then chose among several forms. It carries a layer of CH₃SO₃ from MeSO₃H, held by O–Al bonds, in place of some of the face's OH (MeSO₃H + OH* → CH₃SO₃* + H₂O), with 4 in the cell, or 3.6 per nm². Learned potentials proposed that packing, and it's full by our own criterion. For each sort of loss up to three molecules were tried, from the half that the potential finds better held (or the nearest pairs, for a disulfide), and the easiest is given. A weaker one may go sooner, and the last ones later. For this record DFT relaxed all but the 52 held atoms of the slab's 135 (Al₃₆C₄H₂₂S₄O₆₉), in a periodic cell of 10.36 by 10.70 Å at 90° (1.11 nm²) that is 30 Å high.", "dft": "Plane-wave PAW DFT, with a cutoff of 540 eV (around which the plane waves fade out), the Γ point alone, Gaussian smearing of 0.01 eV and a dipole correction. Each gas is one molecule in a box, at the same cutoff. Structures were converged on r²SCAN+rVV10's own forces, to 0.03 eV/Å unless a doubt says otherwise, by our optimiser, in which a learned potential only chooses the next point. Each energy is then a single point with a search for lower electronic states, magnetic ones included. The values in HSE06-D3(BJ), optB88-vdW, rev-vdW-DF2 and ωB97M-V are such single points on r²SCAN+rVV10's structures, and not those methods' own minima or saddles.", "search_for_reactions": "The sorts of reaction were chosen by rule, from the molecule's groups and the face's sites. Each was searched with the potential PET-MAD (PET-MAD-S 1.6, learned from r²SCAN without spin), with D3(BJ) added, from many conformers at a few sites of each kind, by climbing from half-made bonds and by driving them. DFT followed the likeliest paths of the likeliest sorts, going by their tops and by how firmly their products are held. A product is its own path's, and a lower one may lie at another site. A saddle has a negative curvature in DFT, and was followed down on both sides. No barrier was searched for between the layer and a path's own start. A lower path, or another reaction altogether, may exist.", "warnings": "The optimiser's points go through the program's interface for dynamics, which can warn of a trajectory's energy whenever the search jumps to an unrelated structure. A real change of electronic state at a given structure shows against its single point, and is then listed as a doubt.", "states": "All of these are r²SCAN+rVV10's, unless a key names another method. An atom's number is its place in the cell, and a bonded neighbour is any atom within about 1.3 times the sum of the covalent radii, which at a saddle can be a mere contact. Energies count from the surface before the step, with any arriving gas far away. An imaginary wavenumber is from DFT's curvature along a direction that the optimiser's model gave, so its size is a lower limit. A slab's gap and edges are those of the whole thin slab at its k-points, surface states and underside included, so they aren't the material's own. Where a molecule has no bound empty level, its LUMO is a state of its box. The dipole is the whole cell's, and is positive where its positive end is on top. Lists of vibrations hold the other atoms still, and so can give a smaller imaginary one. Positions are those of the molecule and the atoms that hold it, with the vacuum along +z."}, "known_errors": ["This method's transition states missed our check against measurements: r²SCAN+rVV10 put 18 of 19, mostly of small molecules on silicon and metals, lower against the gas than experiments do, and was off by 0.38 eV on average (76% of their mean size, or 3.7 decades in a rate at 250 °C), and rev-vdW-DF2 by 0.30 eV (59%). A second check judged r²SCAN+rVV10's mean errors by pass marks that we fixed beforehand. Its measurements are mostly of small molecules, and its desorptions mostly of weakly bound ones, near 200 K. The 55 free-energy barriers to desorption from metals were 22% off, mostly too high, which passes, but is no better than guessing one value for all (rev-vdW-DF2 was 30% off, mostly too low, and misses). Without Au and Ag r²SCAN+rVV10's error is 32%, which would miss. The 31 on bare oxides and graphite were 18% off, which passes (rev-vdW-DF2 was 29% off, and misses). The 20 prefactors of desorption were 1.5 decades off, mostly too high, which only just passes, but is no better than guessing one value for all. The 16 free-energy barriers to a first reaction on metals were 26% off, mostly too low, which misses (rev-vdW-DF2 was 26% off, mostly too low, and misses). The 14 free-energy barriers to a layer's decomposition on metals were 51% off, mostly too high, which misses, and is no better than guessing one value for all (rev-vdW-DF2 was 50% off, and misses). The worst was four times too high, in a perfect layer that left its fragments no free site, and 3 more layers gave no value. The 10 chances that a precursor reacts at a collision were 4.2 decades off, too high in 8, which misses, and is no better than guessing one value for all (rev-vdW-DF2 was 4.0 decades off, too high in 8, and misses). About half of those references are our estimates from the dose that saturates a face, whereas the calculation is for its best site. The 12 chances that H₂ or CH₄ reacts at a collision with a metal were 1.6 decades off, too high in 12, which passes (rev-vdW-DF2 was 1.0 decades off, too high in 10, and passes). The 43 full layers' densities were 27% off, which misses. On metals the outcome was right for 42 of 43 molecules that react on heating, and 18 of 27 that leave whole, which misses. Another 5 of its slowest cases hadn't ended. No rate was checked for a precursor of Mo, Ru or Hf, on a native oxide, or for any precursor on a layer.", "Outside the rates, energies are electronic ones, extrapolated to no smearing, with no zero-point, thermal or entropy terms and no spin–orbit coupling. They hold for this slab and coverage, and the slab's size wasn't varied for this case.", "The layer is one small, perfect patch, and its neighbours' rearranging adds noise to every energy. A molecule beside a gap, a step or an earlier loss may go much sooner. One that has made further bonds to the face or to its neighbours, which this layer leaves out, may go much later.", "These are calculated steps on ideal slabs, and no forecast of whether or where a film grows, even where the methods agree. A rule that we built on such steps called 22 of 50 published cases of selective deposition rightly (44%), where always saying “no selectivity” gets 25.", "The Al₂O₃ slab isn't in its lowest form. The values here count from the slab as it was prepared, unless they say otherwise."], "doubts": ["This is one patch of 1.1 nm² of one glass, whose sites differ from each other and from other patches'.", "Some of these results are doubtful; see the notes after them."], "notes_on_the_results": {"doubts": ["The layer is crowded, in that its weakest molecule gains 0.7 eV less than a lone one in r²SCAN+rVV10. Any one molecule's loss can relieve that, so a fast loss may only thin the layer."]}, "run_times": ["r²SCAN+rVV10 relaxation, with the learned potential PET-MAD choosing the steps, 2 runs (126 to 135 atoms): 36 to 556 s each on 16 vCPUs (AMD EPYC, Intel Xeon).", "r²SCAN+rVV10 single point, with a search for lower electronic states, 6 runs (126 to 135 atoms): 41 to 170 s each on 16 vCPUs (AMD EPYC, Intel Xeon).", "search for the step's paths with the learned potential PET-MAD and D3(BJ) (135 atoms): 4,554 s on 32 vCPUs (Intel Xeon).", "r²SCAN+rVV10 search for saddles and their ends in the DFT code, with the learned potential PET-MAD choosing the steps (135 atoms): 2,599 s on 16 vCPUs (Intel Xeon).", "r²SCAN+rVV10 relaxation of a molecule in the DFT code, with the learned potential PET-MAD choosing the steps (9 atoms): 53 s on 8 vCPUs (AMD EPYC).", "r²SCAN+rVV10 single point of a molecule in the DFT code, with a search for lower electronic states (9 atoms): 70 s on 8 vCPUs (Intel Xeon).", "rev-vdW-DF2 single point of a molecule in the DFT code, with a search for lower electronic states (9 atoms): 47 s on 8 vCPUs (Intel Xeon).", "optB88-vdW single point of a molecule in the DFT code, with a search for lower electronic states (9 atoms): 48 s on 8 vCPUs (Intel Xeon).", "HSE06-D3(BJ) single point of a molecule in the DFT code, with a search for lower electronic states (9 atoms): 52 s on 8 vCPUs (Intel Xeon).", "ωB97M-V single point of a molecule in the DFT code, with a search for lower electronic states (9 atoms): 109 s on 8 vCPUs (Intel Xeon).", "rev-vdW-DF2 single point, with a search for lower electronic states (135 atoms): 39 s on 16 vCPUs (AMD EPYC).", "optB88-vdW single point, with a search for lower electronic states (135 atoms): 35 s on 16 vCPUs (AMD EPYC).", "HSE06-D3(BJ) single point, with a search for lower electronic states (135 atoms): 18 s on one H100.", "ωB97M-V single point, with a search for lower electronic states (135 atoms): 32 s on one H100.", "rev-vdW-DF2 single points on 3 structures in the DFT code, with a search for lower electronic states (135 atoms): 99 s on 16 vCPUs (AMD EPYC).", "optB88-vdW single points on 3 structures in the DFT code, with a search for lower electronic states (135 atoms): 219 s on 16 vCPUs (AMD EPYC).", "HSE06-D3(BJ) single points on 3 structures in the DFT code, with a search for lower electronic states (135 atoms): 52 s on one H100.", "ωB97M-V single points on 3 structures in the DFT code, with a search for lower electronic states (135 atoms): 89 s on one H100.", "r²SCAN+rVV10 force constants by finite differences in the DFT code, 5 runs (126 to 135 atoms): 52 to 1,730 s each on 16 vCPUs (AMD EPYC, Intel Xeon).", "r²SCAN+rVV10 force constants by finite differences in the DFT code (9 atoms): 292 s on 8 vCPUs (Intel Xeon)."]}